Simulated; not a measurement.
{"formula": "SrFeGe2", "space_group": "P2_1/m", "property": "magnetic moments under pressure", "method": {"name": "r²SCAN, from cells of slightly less and more volume with the shape and atoms relaxed, at 0 K", "program": "dft", "known_error": "In our tests of r²SCAN on three strongly magnetic metals, the net moment's fall with pressure was within 12% of the measured one in two of them, but three times too small in YFe₂, and in 29 crystals whose d ln m/d ln V was 1 or more, another meta-GGA found no magnetic order in half, and typically differed by a factor of two in the rest."}, "notes": ["The remaining notes are on the crystal's structure and ground state.", "r²SCAN puts the magnetic metals Cr, Fe and Co too low in energy beside many of their compounds, so one that has been made can seem unstable, most of all where that element is among its competing phases.", "r²SCAN can give a metal moments that are too large, or that the real one lacks, and can choose the wrong order."], "values": {"log_moment_slope_with_log_volume": 0.89, "hydrostatic_bulk_modulus_GPa": 61.3}, "structure": {"cell": {"a": 4.566, "b": 4.205, "c": 9.01, "beta": 103.82}, "sites": [["Sr", "2e", 0.0989, 0.25, 0.2053], ["Fe", "2e", 0.3373, 0.25, 0.634], ["Ge", "2e", 0.46, 0.25, 0.9131], ["Ge", "2e", 0.7763, 0.25, 0.506]], "relaxed_in": "r²SCAN", "starting_structure": "a guess, made by putting other elements into another crystal's structure, and relaxing or resizing it with learned potentials"}, "ground_state": {"method": "r²SCAN", "program": "dft", "energy_above_hull_meV_per_atom": 121, "magnetic_order": "antiferromagnetic"}, "notes_on_the_results": {"notes": ["With 2% less and more volume (steps of 0.02 in ln V), and the shape and atoms relaxed, in the same magnetic order, the pressure changes by +1.28 and −1.17 GPa, which is a bulk modulus of 61.3 GPa. Each 1% of volume changes a by 0.28%, b by 0.30% and c by 0.47%, and the angles too.", "The integral of the spin density's size, which is 0.79 μB per atom, changes by −1.89% when squeezed and by +1.66% when stretched, so d ln m/d ln V is 0.89.", "The remaining notes are on the crystal's structure and ground state.", "The crystal's relaxation began in space group Cmcm with 8 atoms in the primitive cell, and didn't keep that symmetry."]}, "run_times": {"this_property": ["r²SCAN relaxation in a fixed cell, 9 runs (16 atoms, 294 k-points, spin-polarised): from 49 s (4 steps) to 3.4 min (5 steps) on 16 vCPUs, summing to 20 min."]}}